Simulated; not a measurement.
{"formula": "ZrSb4O12", "space_group": "I4/mmm", "property": "refractive index and optical absorption", "method": {"name": "r²SCAN by independent particles, moved to HSE06's gap, without excitons, local fields, phonons or spin–orbit coupling", "program": "dft", "known_error": "In our tests on 54 crystals with direct gaps over 1.2 eV, it missed the refractive index measured below the gap by 3% on average, while Abbe numbers were about a quarter too high, and absorption near the edge was often only half the measured."}, "notes": ["If p, d or f levels of Sb form a band edge, spin–orbit coupling mixes them, which can brighten a weak or forbidden transition, though not one that parity forbids, and can shrink the spread between polarisations.", "The onsets share the error of HSE06's gap. In our tests on 31 oxides and halides of Zn, Cd, Ga, In, Ge, Sn or Sb, HSE06's gap was nearly always narrower than the measured one, by 0.55 eV on average.", "The remaining notes are on the crystal's structure and ground state.", "The gap in r²SCAN is typically 20 to 30% too narrow, by our tests."], "values": {"refractive_index_at_long_wavelengths": 1.98, "electronic_permittivity": 3.92, "refractive_index_at_589_nm": 2.04, "refractive_index_at_589_nm_by_polarisation": {"across c": 2.02, "along c": 2.06}, "birefringence_at_long_wavelengths": 0.041, "birefringence_at_589_nm": 0.038, "abbe_number": 22, "onset_of_direct_absorption_at_1_per_μm_eV": 3.5, "onset_above_band_gap_eV": 0.5, "onset_of_direct_absorption_at_10_per_μm_eV": 3.97, "direct_absorption_at_589_nm_per_μm": 0, "efficiency_of_an_ideal_solar_cell_0.5_μm_thick_by_direct_absorption_percent": 1.3}, "structure": {"cell": {"a": 7.705, "c": 7.358}, "sites": [["Zr", "2a", 0, 0, 0], ["Sb", "8f", 0.25, 0.25, 0.25], ["O", "8h", 0.3035, 0.3035, 0], ["O", "16n", 0, 0.2344, 0.1803]], "relaxed_in": "r²SCAN", "starting_structure": "a calculated one from the Alexandria database"}, "ground_state": {"method": "r²SCAN", "program": "dft", "energy_above_hull_meV_per_atom": 74, "magnetic_order": "none"}, "notes_on_the_results": {"notes": ["Every transition is moved up by 1.00 eV, which makes the least direct gap 3.07 eV, as in HSE06. The band gap in HSE06 is 3.00 eV, and without phonons nothing is absorbed between the two.", "The transition across r²SCAN's least direct gap, at Γ, is forbidden or nearly so: its Kane energy 2|p|²/m is under 0.01 eV. The first transition at that point whose mean Kane energy is 1 eV or more lies 0.42 eV higher.", "Direct absorption that is under 1 per μm, but can still matter in a thick piece, begins at the least direct gap of 3.07 eV.", "Some polarisation reaches 1 per μm at 3.48 eV, and at 4.04 eV all of them do, a spread of 0.56 eV. By axis, it is first reached at 3.48 eV across c and 4.04 eV along c.", "Up to 10 eV, the mean ε₂, smoothed by 0.1 eV, has peaks of 2.0 at 4.5 eV, 2.5 at 6.3 eV, 3.5 at 8.1 eV and 3.8 at 9.3 eV.", "Sunlight (AM1.5G) offers 1.9 mA/cm² above the band gap of 3.00 eV, of which a film 500 nm thick on a mirror, with no reflection at its front, absorbs 0.5 by direct transitions. With only the radiative loss of a perfect absorber with that gap, a film's efficiency would be 1.3%."]}, "run_times": {"this_property": ["HSE06 single point with band energies (17 atoms, 45 k-points, bands at 6 k-points): 31 s on 16 vCPUs (AMD EPYC).", "r²SCAN single point with independent-particle optics, 2 runs (17 atoms, 72 k-points): 12 s (1 k-point for the optics, 30 empty bands) and 2.7 min (54 empty bands, k·p interpolation between the k-points) on 4 vCPUs (AMD EPYC).", "Together these used 20 vCPU-minutes."]}}